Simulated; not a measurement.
{"formula": "FeV2O6", "space_group": "C2/m", "property": "orbital make-up of the electronic states", "method": {"name": "r²SCAN+U (U = 2.5 eV on Fe and 1 eV on V), with Löwdin's projections of the states", "program": "our DFT code", "known_error": "In our tests on eleven compounds of Cr to Ni, VASP's U, which acts on other orbitals than our DFT code's, gave the d states 1 to 9 points more of the valence edge, in one made the lowest empty state another band's, and moved the d states' centre up by up to 0.4 eV and the anion's p down by up to 0.6 in the five where those were compared, while another choice of orbitals often changes a share by 10 to 60% of itself."}, "notes": ["Our DFT code projects the states on free atoms' orbitals, made orthogonal by Löwdin's method, and our own script averages over energy, so counts and shares are approximate.", "A shell's centre is the mean energy of the middle 80% of its filled states, over all its element's atoms, and its marks are the means around their 10% and 90% points. Its count includes its share of the bonds, so a formally empty shell has one too.", "What a shell has below the lowest energy that is counted, as in the 2s bands of N, O and F, is left out, so its count can be short.", "Energies are from the valence-band top, and states are counted down to −12 eV. A shell may have gaps between its marks, so its centre is a mean and needn't be a level. Weight in a distant band can pull a mark far out, and the centre too.", "The U lowers the filled states of the shell that it acts on and raises the empty ones, so these figures depend on its size.", "The shares of the highest filled and the lowest empty state are means over any states that are degenerate with them. Those within 0.3 eV can differ, since a flatter band nearby can outweigh that state.", "The rest of the states lies in shells that aren't named, such as most elements' outer s, or in no orbital, as between the atoms. Most metals' empty p shells aren't projected on, so their neighbours' counts and shares take in part of that weight.", "The remaining notes are on the crystal's structure and ground state.", "In our tests on oxides, the gap in r²SCAN with a U missed measured ones by 0.5 eV on average, and was about as often too wide as too narrow.", "r²SCAN+U can choose the wrong magnetic order, or give one to a crystal that really has none."], "caution": "The crystal's structure or ground state is in some doubt; see the notes after the results.", "structure": {"cell": {"a": 9.301, "b": 3.493, "c": 6.697, "beta": 110.47}, "sites": [["Fe", "2a", 0, 0, 0], ["V", "4i", 0.1972, 0, 0.6591], ["O", "4i", 0.0396, 0, 0.7254], ["O", "4i", 0.305, 0, 0.4328], ["O", "4i", 0.3466, 0, 0.886]], "relaxed_in": "r²SCAN+U (U = 2.5 eV on Fe and 1 eV on V)", "starting_structure": "a calculated one from the Open Quantum Materials Database"}, "values": {"filled_shells": {"Fe 3d": {"electrons_per_atom": 6.1, "centre_eV": -3.23, "lower_mark_eV": -5.8, "upper_mark_eV": -0.2}, "V 3d": {"electrons_per_atom": 2.9, "centre_eV": -4.77, "lower_mark_eV": -6.3, "upper_mark_eV": -2.6}, "O 2p": {"electrons_per_atom": 4.8, "centre_eV": -3.92, "lower_mark_eV": -6.1, "upper_mark_eV": -2.0}}, "shares_within_0.3_eV_of_the_valence_band_top_percent": {"Fe 3d": 92, "O 2p": 4, "V 3d": 3, "the rest": 1}, "shares_within_0.3_eV_of_the_conduction_band_bottom_percent": {"V 3d": 76, "O 2p": 16, "Fe 3d": 2, "the rest": 5}, "shares_of_the_highest_filled_state_percent": {"Fe 3d": 97, "O 2p": 2, "V 3d": 1}, "shares_of_the_lowest_empty_state_percent": {"V 3d": 78, "O 2p": 15, "Fe 3d": 2, "the rest": 6}}, "ground_state": {"method": "r²SCAN+U", "program": "our DFT code", "energy_above_hull_meV_per_atom": 13, "magnetic_order": "antiferromagnetic", "kind_of_order_is_decided_in_this_method": false}, "notes_on_the_results": {"notes": ["The remaining notes are on the crystal's structure and ground state.", "The magnetic order is undecided, since the lowest states are too close to rank with confidence.", "The electrons with a U may settle in several states, and this is the lowest that a search found in this cell."]}, "run_times": {"this_property": ["Our DFT code, r²SCAN+U single point with density of states (18 atoms, 8×8×8 k-mesh, 17×17×17 k-mesh for the density of states, spin-polarised): 4.7 min on 16 vCPUs (AMD EPYC)."]}}